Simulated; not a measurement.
{"material": "Ge/Si₀.₇₁₈₇₅Ge₀.₂₈₁₂₅ on Ge(001)", "family": "junctions of silicon, germanium and tin", "design": {"substrate": "Ge", "face": "001", "first": "Ge", "second": "Si0.71875Ge0.28125"}, "junction": "Ge/Si₀.₇₁₈₇₅Ge₀.₂₈₁₂₅ on Ge(001)", "substrate": "Ge", "face": "001", "method": "VASP. Each layer is strained to the substrate's lattice and relaxed in r²SCAN+rVV10. Its band edges are HSE06's, plus the shift that spin–orbit coupling gives the valence edge in r²SCAN. A superlattice of the two, relaxed in r²SCAN, lines them up. An alloy's conduction edge is the centre of its lowest unfolded valley. Its valence edge comes from the centre of its cell's three top levels, split again by the standard three-band formula, with its parents' calculated splitting under this strain and the cell's own strength of spin–orbit coupling.", "check_against_measurements": {"summary": "Against 19 measured junctions on (001), the barrier for holes missed by 0.10 eV on average, which passed narrowly. Most were measured by only one laboratory each, 17 have pure silicon as one side, and only three differ in tin, by up to 10%. The four barriers for electrons all join silicon to alloys with at most 35% germanium, so those in germanium-rich or tin alloys are unchecked, as are junctions of germanium with its tin alloys, the (110) face and the gaps.", "properties": {"barrier for holes": {"bar": "met", "least_change_taken_as_resolved": "0.2 eV"}, "barrier for electrons": {"bar": "missed, with only four measured junctions against the six needed, though those were 0.05 eV off on average", "least_change_taken_as_resolved": "0.2 eV"}}}, "limits": "The atoms are at rest and the interfaces abrupt. Each layer is taken as coherent and uniform, whether or not it could be grown so. This method's gaps are mostly too small, by up to about 0.3 eV in cubic III–V compounds, 0.5 in cubic II–VI ones and 0.9 in ZnO, so it can close a narrow gap that is really open. Against the centre of the top levels in cells of 256 atoms, in r²SCAN without spin–orbit coupling, an alloy's valence edge was mostly within 0.04 eV, but up to 0.12 too low in alloys of very unlike anions, whose highest, partly localised level lay up to 0.18 above it. The small cell also mixes the valleys, so the conduction edge can lie 0.3 eV above the cell's lowest level, and is then uncertain by about 0.1.", "definition": "A barrier is the step in energy that a carrier meets in passing from the first layer into the second, as the mean of the superlattice's two interfaces. For electrons it is the second layer's conduction edge less the first's, and for holes the first layer's valence edge less the second's.", "barriers_eV": {"HSE06": {"electrons": -0.546, "holes": 0.298}, "HSE06 with spin–orbit coupling": {"electrons": -0.546, "holes": 0.386}}, "alignment_as_calculated": "of type II, with electrons in the second layer and holes in the first, whose edges lie 0.17 eV apart (within the method's error of touching)", "first_layer": {"material": "Ge", "cell": "four atoms", "unstrained_a_by_Vegards_law_A": 5.65, "mean_strain_in_plane_percent": 0.0, "strain_along_growth_axis_percent": 0.0, "mean_tensile_stress_in_plane_GPa": -0.0, "mean_bond_lengths_A": {"Ge–Ge": 2.447}, "band_gap_eV": {"HSE06": 0.812, "HSE06 with spin–orbit coupling": 0.716}, "HSE06_valleys_above_conduction_edge_eV": {"L": [-0.0, -0.0, 0.0, 0.0], "Γ": [0.09], "Δ": [0.24, 0.24, 0.24], "X": [0.44, 0.44, 0.44]}, "r2SCAN_splitting_of_top_two_valence_bands_eV": 0.0, "structure_before_relaxing": {"cell_A": [[3.995, 0.0, 0.0], [0.0, 3.995, 0.0], [0.0, 0.0, 5.65]], "symbols": ["Ge", "Ge", "Ge", "Ge"], "positions_A": [[0.0, 0.0, 0.706], [1.998, 0.0, 2.119], [1.998, 1.998, 3.531], [0.0, 1.998, 4.944]]}, "structure_after_relaxing": {"cell_A": [[3.995, 0.0, 0.0], [0.0, 3.995, 0.0], [0.0, 0.0, 5.65]], "symbols": ["Ge", "Ge", "Ge", "Ge"], "positions_A": [[0.0, 0.0, 0.706], [1.998, 0.0, 2.119], [1.998, 1.998, 3.531], [0.0, 1.998, 4.944]]}}, "second_layer": {"material": "Si0.71875Ge0.28125", "cell": "one special quasirandom structure of 32 atoms", "unstrained_a_by_Vegards_law_A": 5.493, "mean_strain_in_plane_percent": 2.86, "strain_along_growth_axis_percent": -2.38, "mean_tensile_stress_in_plane_GPa": 4.7, "mean_bond_lengths_A": {"Ge–Ge": 2.453, "Si–Ge": 2.424, "Si–Si": 2.384}, "band_gap_eV": {"HSE06": 0.563, "HSE06 with spin–orbit coupling": 0.556}, "HSE06_valleys_above_conduction_edge_eV": {"Δ": [0.48, 0.48, 0.0], "X": [0.58, 0.57, 0.17], "L": [0.79, 0.78, 0.77, 0.79], "Γ": [2.0]}, "splitting_of_top_two_valence_bands_from_its_parents_under_this_strain_eV": 0.333, "small_cells_own_highest_level_above_the_valence_edge_eV": -0.004, "structure_before_relaxing": {"cell_A": [[7.99, 0.0, 0.0], [0.0, 7.99, 0.0], [0.0, 0.0, 10.699]], "symbols": ["Si", "Si", "Si", "Si", "Ge", "Si", "Si", "Ge", "Si", "Si", "Si", "Si", "Si", "Ge", "Si", "Si", "Ge", "Si", "Si", "Si", "Ge", "Ge", "Ge", "Si", "Si", "Si", "Ge", "Si", "Si", "Si", "Ge", "Si"], "positions_A": [[0.0, 0.0, 0.669], [1.998, 0.0, 2.006], [1.998, 1.998, 3.343], [0.0, 1.998, 4.681], [0.0, 0.0, 6.018], [1.998, 0.0, 7.355], [1.998, 1.998, 8.693], [0.0, 1.998, 10.03], [0.0, 3.995, 0.669], [1.998, 3.995, 2.006], [1.998, 5.993, 3.343], [0.0, 5.993, 4.681], [0.0, 3.995, 6.018], [1.998, 3.995, 7.355], [1.998, 5.993, 8.693], [0.0, 5.993, 10.03], [3.995, 0.0, 0.669], [5.993, 0.0, 2.006], [5.993, 1.998, 3.343], [3.995, 1.998, 4.681], [3.995, 0.0, 6.018], [5.993, 0.0, 7.355], [5.993, 1.998, 8.693], [3.995, 1.998, 10.03], [3.995, 3.995, 0.669], [5.993, 3.995, 2.006], [5.993, 5.993, 3.343], [3.995, 5.993, 4.681], [3.995, 3.995, 6.018], [5.993, 3.995, 7.355], [5.993, 5.993, 8.693], [3.995, 5.993, 10.03]]}, "structure_after_relaxing": {"cell_A": [[7.99, 0.0, 0.0], [0.0, 7.99, 0.0], [0.0, 0.0, 10.724]], "symbols": ["Si", "Si", "Si", "Si", "Ge", "Si", "Si", "Ge", "Si", "Si", "Si", "Si", "Si", "Ge", "Si", "Si", "Ge", "Si", "Si", "Si", "Ge", "Ge", "Ge", "Si", "Si", "Si", "Ge", "Si", "Si", "Si", "Ge", "Si"], "positions_A": [[0.007, -0.022, 0.704], [1.975, -0.004, 2.05], [1.993, 2.013, 3.341], [0.004, 2.028, 4.661], [0.039, 0.004, 6.008], [2.003, 0.0, 7.416], [2.02, 1.984, 8.719], [0.031, 2.001, 10.086], [0.015, 4.016, 0.7], [1.999, 3.998, 2.016], [1.997, 5.977, 3.348], [0.029, 5.963, 4.683], [-0.013, 3.992, 6.007], [1.999, 3.995, 7.368], [1.995, 6.006, 8.742], [0.026, 5.989, 10.092], [3.987, 0.004, 0.681], [6.014, 0.021, 2.016], [5.997, 2.006, 3.338], [3.991, 2.024, 4.654], [3.957, 0.0, 6.0], [5.989, -0.005, 7.367], [5.97, 2.035, 8.717], [3.965, 2.026, 10.063], [3.979, 3.992, 0.679], [5.99, 3.974, 1.983], [5.993, 5.985, 3.347], [3.966, 5.967, 4.676], [4.009, 3.996, 6.0], [5.993, 3.999, 7.319], [5.996, 5.954, 8.74], [3.969, 5.964, 10.07]]}}, "superlattice_before_relaxing": {"cell_A": [[7.99, 0.0, 0.0], [0.0, 7.99, 0.0], [0.0, 0.0, 33.037]], "symbols": ["Ge", "Ge", "Ge", "Ge", "Ge", "Ge", "Ge", "Ge", "Ge", "Ge", "Ge", "Ge", "Ge", "Ge", "Ge", "Ge", "Ge", "Ge", "Ge", "Ge", "Ge", "Ge", "Ge", "Ge", "Ge", "Ge", "Ge", "Ge", "Ge", "Ge", "Ge", "Ge", "Ge", "Ge", "Ge", "Ge", "Ge", "Ge", "Ge", "Ge", "Ge", "Ge", "Ge", "Ge", "Ge", "Ge", "Ge", "Ge", "Si", "Si", "Si", "Si", "Ge", "Si", "Si", "Ge", "Si", "Si", "Si", "Si", "Si", "Ge", "Si", "Si", "Ge", "Si", "Si", "Si", "Ge", "Ge", "Ge", "Si", "Si", "Si", "Ge", "Si", "Si", "Si", "Ge", "Si", "Si", "Si", "Si", "Si", "Si", "Si", "Si", "Si", "Ge", "Si", "Si", "Si", "Si", "Si", "Ge", "Si"], "positions_A": [[7.99, 7.99, 0.706], [1.998, 7.99, 2.119], [1.998, 1.998, 3.531], [7.99, 1.998, 4.944], [7.99, 7.99, 6.356], [1.998, 7.99, 7.769], [1.998, 1.998, 9.181], [7.99, 1.998, 10.594], [7.99, 7.99, 12.006], [1.998, 7.99, 13.419], [1.998, 1.998, 14.831], [7.99, 1.998, 16.244], [7.99, 3.995, 0.706], [1.998, 3.995, 2.119], [1.998, 5.993, 3.531], [7.99, 5.993, 4.944], [7.99, 3.995, 6.356], [1.998, 3.995, 7.769], [1.998, 5.993, 9.181], [7.99, 5.993, 10.594], [7.99, 3.995, 12.006], [1.998, 3.995, 13.419], [1.998, 5.993, 14.831], [7.99, 5.993, 16.244], [3.995, 7.99, 0.706], [5.993, 7.99, 2.119], [5.993, 1.998, 3.531], [3.995, 1.998, 4.944], [3.995, 7.99, 6.356], [5.993, 7.99, 7.769], [5.993, 1.998, 9.181], [3.995, 1.998, 10.594], [3.995, 7.99, 12.006], [5.993, 7.99, 13.419], [5.993, 1.998, 14.831], [3.995, 1.998, 16.244], [3.995, 3.995, 0.706], [5.993, 3.995, 2.119], [5.993, 5.993, 3.531], [3.995, 5.993, 4.944], [3.995, 3.995, 6.356], [5.993, 3.995, 7.769], [5.993, 5.993, 9.181], [3.995, 5.993, 10.594], [3.995, 3.995, 12.006], [5.993, 3.995, 13.419], [5.993, 5.993, 14.831], [3.995, 5.993, 16.244], [0.007, 7.969, 17.654], [1.975, 7.987, 19.0], [1.993, 2.013, 20.291], [0.004, 2.028, 21.611], [0.039, 0.004, 22.958], [2.003, 0.0, 24.366], [2.02, 1.984, 25.669], [0.031, 2.001, 27.036], [0.015, 4.016, 17.65], [1.999, 3.998, 18.966], [1.997, 5.977, 20.298], [0.029, 5.963, 21.633], [7.977, 3.992, 22.957], [1.999, 3.995, 24.318], [1.995, 6.006, 25.692], [0.026, 5.989, 27.042], [3.987, 0.004, 17.631], [6.014, 0.021, 18.966], [5.997, 2.006, 20.288], [3.991, 2.024, 21.604], [3.957, 0.0, 22.95], [5.989, 7.986, 24.317], [5.97, 2.035, 25.667], [3.965, 2.026, 27.013], [3.979, 3.992, 17.629], [5.99, 3.974, 18.933], [5.993, 5.985, 20.297], [3.966, 5.967, 21.626], [4.009, 3.996, 22.95], [5.993, 3.999, 24.269], [5.996, 5.954, 25.69], [3.969, 5.964, 27.02], [0.007, 7.969, 28.378], [1.975, 7.987, 29.724], [1.993, 2.013, 31.016], [0.004, 2.028, 32.336], [0.015, 4.016, 28.375], [1.999, 3.998, 29.69], [1.997, 5.977, 31.023], [0.029, 5.963, 32.358], [3.987, 0.004, 28.356], [6.014, 0.021, 29.691], [5.997, 2.006, 31.013], [3.991, 2.024, 32.329], [3.979, 3.992, 28.353], [5.99, 3.974, 29.657], [5.993, 5.985, 31.021], [3.966, 5.967, 32.35]]}, "superlattice_after_relaxing": {"cell_A": [[7.99, 0.0, 0.0], [0.0, 7.99, 0.0], [0.0, 0.0, 33.037]], "symbols": ["Ge", "Ge", "Ge", "Ge", "Ge", "Ge", "Ge", "Ge", "Ge", "Ge", "Ge", "Ge", "Ge", "Ge", "Ge", "Ge", "Ge", "Ge", "Ge", "Ge", "Ge", "Ge", "Ge", "Ge", "Ge", "Ge", "Ge", "Ge", "Ge", "Ge", "Ge", "Ge", "Ge", "Ge", "Ge", "Ge", "Ge", "Ge", "Ge", "Ge", "Ge", "Ge", "Ge", "Ge", "Ge", "Ge", "Ge", "Ge", "Si", "Si", "Si", "Si", "Ge", "Si", "Si", "Ge", "Si", "Si", "Si", "Si", "Si", "Ge", "Si", "Si", "Ge", "Si", "Si", "Si", "Ge", "Ge", "Ge", "Si", "Si", "Si", "Ge", "Si", "Si", "Si", "Ge", "Si", "Si", "Si", "Si", "Si", "Si", "Si", "Si", "Si", "Ge", "Si", "Si", "Si", "Si", "Si", "Ge", "Si"], "positions_A": [[7.992, 7.996, 0.669], [1.997, 7.998, 2.096], [1.998, 1.997, 3.52], [7.988, 1.997, 4.931], [7.99, 7.989, 6.345], [1.998, 7.99, 7.762], [1.998, 1.997, 9.18], [7.99, 1.996, 10.595], [7.99, 7.989, 12.016], [1.997, 7.987, 13.434], [1.992, 2.001, 14.838], [7.996, 1.995, 16.273], [7.993, 3.99, 0.679], [1.999, 3.987, 2.1], [1.998, 5.993, 3.506], [7.99, 5.993, 4.924], [7.99, 3.996, 6.345], [1.998, 3.995, 7.763], [1.998, 5.993, 9.18], [7.99, 5.995, 10.594], [7.989, 3.996, 12.006], [1.99, 3.998, 13.427], [1.992, 5.989, 14.852], [7.989, 5.995, 16.286], [3.993, 7.998, 0.671], [5.993, 7.992, 2.091], [5.992, 1.997, 3.51], [3.997, 1.997, 4.93], [3.996, 7.989, 6.345], [5.992, 7.989, 7.762], [5.992, 1.997, 9.18], [3.995, 1.998, 10.6], [3.996, 7.989, 12.017], [5.993, 7.99, 13.436], [5.998, 1.999, 14.848], [3.989, 2.023, 16.249], [3.991, 3.987, 0.669], [5.99, 3.994, 2.093], [5.992, 5.993, 3.507], [3.995, 5.993, 4.925], [3.996, 3.996, 6.344], [5.992, 3.996, 7.763], [5.992, 5.993, 9.18], [3.996, 5.993, 10.598], [3.996, 3.996, 12.019], [6.0, 3.996, 13.431], [5.999, 5.991, 14.851], [3.997, 5.967, 16.261], [0.005, 7.997, 17.651], [1.97, 7.992, 18.998], [1.993, 2.016, 20.29], [0.007, 2.029, 21.616], [0.042, 0.004, 22.963], [2.004, -0.001, 24.372], [2.021, 1.985, 25.674], [0.032, 2.004, 27.042], [0.001, 3.989, 17.636], [1.995, 3.993, 18.947], [1.991, 5.973, 20.286], [0.032, 5.962, 21.635], [7.978, 3.993, 22.96], [1.999, 3.996, 24.321], [1.996, 6.005, 25.699], [0.028, 5.986, 27.049], [3.99, 0.006, 17.652], [6.02, 0.028, 18.973], [5.998, 2.005, 20.3], [3.989, 2.025, 21.607], [3.955, -0.003, 22.95], [5.988, 7.984, 24.321], [5.968, 2.038, 25.671], [3.964, 2.029, 27.021], [3.995, 3.99, 17.637], [5.995, 3.968, 18.942], [6.0, 5.986, 20.295], [3.964, 5.966, 21.616], [4.008, 3.998, 22.948], [5.992, 4.001, 24.27], [5.996, 5.952, 25.697], [3.969, 5.962, 27.028], [0.006, 7.968, 28.38], [1.975, 7.986, 29.722], [1.992, 1.998, 31.027], [-0.002, 2.003, 32.339], [0.018, 4.018, 28.389], [2.0, 3.999, 29.716], [1.998, 5.992, 31.04], [0.023, 5.988, 32.365], [3.988, 0.003, 28.358], [6.014, 0.02, 29.691], [5.998, 2.002, 31.012], [3.997, 1.996, 32.329], [3.975, 3.993, 28.367], [5.989, 3.975, 29.666], [5.991, 5.988, 31.026], [3.971, 5.994, 32.365]]}, "run_times": ["r²SCAN+rVV10 relaxation of a strained layer in VASP, 2 runs (4 to 32 atoms): 76 to 801 s each on 16 vCPUs (Intel Xeon).", "r²SCAN and HSE06 levels of a strained layer in VASP, 2 runs (4 to 32 atoms): 237 to 1,261 s each on 16 vCPUs (AMD EPYC, Intel Xeon).", "r²SCAN levels of a strained layer, without and with spin–orbit coupling, in VASP, 2 runs (4 to 32 atoms): 44 to 488 s each on 16 vCPUs (AMD EPYC).", "r²SCAN relaxation of the superlattice in VASP (96 atoms): 1,314 s on 60 vCPUs (Intel Xeon)."]}